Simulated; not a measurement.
{"formula": "CsNb4Br11", "space_group": "Pmma", "property": "effective masses", "method": {"name": "r²SCAN+rVV10 without spin–orbit coupling or phonons, as the bare bands' conductivity masses, averaged over each edge's carriers at 300 K", "program": "The DFT code and BoltzTraP2 26.3.1"}, "notes": ["A carrier's mass is the harmonic mean over directions.", "The distance to the next band is the least at one k-point, among the states within 0.1 eV of the edge.", "Coordinates of k are in the reciprocal axes of the conventional cell."], "caution": "Some of these results are doubtful; see the notes after them.", "structure": {"cell": {"a": 16.961, "b": 7.289, "c": 7.014}, "sites": [["Cs", "2e", 0.25, 0, 0.4954], ["Nb", "4g", 0, 0.2934, 0], ["Nb", "4j", 0.1388, 0.5, 0.8787], ["Br", "2f", 0.25, 0.5, 0.584], ["Br", "4i", 0.0849, 0, 0.1379], ["Br", "4j", 0.0873, 0.5, 0.2224], ["Br", "4k", 0.25, 0.2623, 0.0137], ["Br", "8l", 0.0778, 0.245, 0.6777]], "relaxed_in": "r²SCAN+rVV10", "starting_structure": "a measured one from the Crystallography Open Database"}, "values": {"electron_mass_mₑ": 2.6, "electron_masses_by_direction_mₑ": {"along b": 1.7, "along c": 2.1, "along a": 10}, "electron_density_of_states_mass_mₑ": 2.8, "effective_density_of_conduction_states_at_300_K_per_cm3": 1.2e+20, "conduction_bottom_at": "zone-boundary point k = (0, 0, 0.5)", "distance_to_the_next_conduction_band_eV": 0.0, "hole_mass_mₑ": 2.9, "hole_masses_by_direction_mₑ": {"along a": 1.2, "along c": 7.3, "along b": 19}, "hole_density_of_states_mass_mₑ": 5.5, "effective_density_of_valence_states_at_300_K_per_cm3": 3.2e+20, "valence_top_at": "Γ", "distance_to_the_next_valence_band_eV": 0.0}, "ground_state": {"method": "r²SCAN+rVV10", "program": "dft", "energy_above_hull_meV_per_atom": 0, "magnetic_order": "none"}, "notes_on_the_results": {"notes": ["The gap of these bands, 0.47 eV, is well under HSE06's with spin–orbit coupling, 1.08, so their edges may be other states than the real ones, or have other shapes.", "The remaining notes are on the crystal's structure and ground state.", "In r²SCAN+rVV10, a gap as narrow as this crystal's is often half the real one, or less."], "on_the_method": {"known_error": "These bands' gap is far from HSE06's, which our tests don't cover, and a light band's mass can then be off by a factor of two or more."}}, "run_times": {"this_property": ["r²SCAN+rVV10 single point with band energies, 7 runs (32 atoms, 36 k-points): from 15 s (bands at 1 k-point) to 2.3 min (bands at 320 k-points) on 16 vCPUs (AMD EPYC), summing to 7.5 min.", "BoltzTraP2, band interpolation and Boltzmann transport (32 atoms, 6 bands, 538 irreducible k-points): 6 s on 4 vCPUs (Intel Xeon).", "Together these used 2.0 vCPU-hours."]}}